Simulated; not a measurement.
{"formula": "BaUTiO6", "space_group": "P2_1/c", "property": "surface energy and band edges", "of": {"face": "(1 0 0)", "termination": "Ba, with O at 1.00 Å beneath it as cut"}, "method": {"name": "r²SCAN on a slab, with HSE06 for the band edges that are marked so", "program": "dft", "known_error": "In our tests on ten faces, ionisation energies were on average 0.4 eV off in HSE06 and 0.8 in r²SCAN, and up to 1.1 and 1.7 too low (MgO), and seven faces' affinities 0.3 and 0.4 eV off on average, and up to 0.9 and 1.2; the surface energy is untested."}, "notes": ["The cut isn't flat, but goes round some atoms.", "The slab is bare and stoichiometric. A learned potential (PET-OMat) chose its cut and starting positions, from which r²SCAN relaxed it, with its middle held. A reconstruction may have been missed.", "The remaining notes are on the crystal's structure and ground state.", "Where empty 5f levels set the gap, that in r²SCAN can be far narrower than a hybrid functional's, and we haven't tested it against measurement.", "With spin–orbit coupling a gap in r²SCAN is usually too narrow, so it needn't be nearer the real one than the gap without."], "caution": "The crystal's structure or ground state is in some doubt; see the notes after the results.", "values": {"surface_energy_J_per_m2": 0.59, "ionisation_energy_eV": 3.97, "electron_affinity_eV": 1.66, "ionisation_energy_hse06_eV": 4.66, "electron_affinity_hse06_eV": 0.79, "gap_at_face_eV": 2.31, "tensile_surface_stress_averaged_over_directions_N_per_m": -1.0, "outer_atoms_move_out_from_slab_middle_A": {"Ba": -0.41}}, "structure": {"cell": {"a": 6.489, "b": 8.605, "c": 10.25, "beta": 103.37}, "sites": [["Ba", "4e", 0.0374, 0.2335, 0.3418], ["U", "4e", 0.4764, 0.0178, 0.178], ["Ti", "4e", 0.3857, 0.6515, 0.951], ["O", "4e", 0.1214, 0.6613, 0.9475], ["O", "4e", 0.1861, 0.0418, 0.1271], ["O", "4e", 0.2332, 0.0099, 0.7635], ["O", "4e", 0.4169, 0.7151, 0.7774], ["O", "4e", 0.4266, 0.0612, 0.3875], ["O", "4e", 0.4903, 0.1509, 0.9868]], "relaxed_in": "r²SCAN", "starting_structure": "a measured one from the Crystallography Open Database", "slab": {"atoms": 108, "thickness_A": 18.9, "surface_cell": {"a": 8.61, "b": 10.25, "gamma": 90.0}}}, "ground_state": {"method": "r²SCAN", "program": "dft", "energy_above_hull_meV_per_atom": 0, "magnetic_order": "none"}, "notes_on_the_results": {"notes": ["The band edges in HSE06 rest on its gap for the crystal, of 3.87 eV. Spin–orbit coupling, which is left out, may narrow this gap, as it does those of UO₃'s forms by 0.4 to 1.0 eV (Wei et al., 2025). Without it, HSE06's gaps for four of those are 0.3 to 1.3 eV wider than the measured ones. A uranyl group also absorbs light from about 2.5 eV (Skrodzki et al., 2018, Sci. Rep. 8, 11629), by an excitation within the group, which a band gap leaves out.", "The cut breaks 18.1 Ba–O (2.76 to 3.13 Å) bonds per nm², besides 4.5 Ba–O (3.45 Å) contacts, for the two new faces together.", "The values leave out spin–orbit coupling, which takes the crystal's gap from 2.31 to 1.99 eV, and can move both band edges.", "Another cut of this face gives 0.61 J/m².", "The remaining notes are on the crystal's structure and ground state.", "The ground state's band edges weren't searched for again with spin–orbit coupling, so its gap with that may be too wide."]}, "run_times": {"this_property": ["The learned potential PET-OMat, first guess at the structure, which DFT may not use (36 atoms): 11 s on 4 vCPUs (AMD EPYC).", "The learned potential PET-OMat, screening and relaxations of candidate slabs, 4 runs: from 1.7 min (at most 128 atoms, 1 face) to 15 min (at most 128 atoms, 13 faces) on 16 vCPUs (AMD EPYC), summing to 25 min.", "r²SCAN relaxation in a fixed cell, 12 runs (cell with vacuum): from 69 s (72 atoms, 4 k-points, 7 steps) to 4.1 min (108 atoms, 6 k-points, 8 steps) on 16 vCPUs (Intel Xeon), summing to 24 min.", "r²SCAN single point, 20 runs: from 15 s (36 atoms, 36 k-points) to 2.9 min (108 atoms, 12 k-points, cell with vacuum) on 16 vCPUs (Intel Xeon), summing to 22 min.", "r²SCAN single point (36 atoms, 24 k-points): 41 s on 4 vCPUs (Intel Xeon).", "r²SCAN single point with band energies, 7 runs: from 17 s (36 atoms, 24 k-points, bands at 1 k-point) to 5.6 min (108 atoms, 12 k-points, bands at 16 k-points, cell with vacuum) on 16 vCPUs (Intel Xeon), summing to 19 min.", "r²SCAN single point with band energies (36 atoms, 16 k-points, bands at 1 k-point): 51 s on 4 vCPUs (Intel Xeon).", "HSE06 single point with band energies (36 atoms, 24 k-points, bands at 1 k-point): 6.5 min on 32 vCPUs (Intel Xeon).", "HSE06 single point, 5 runs (72 atoms, cell with vacuum): from 24 min (2 k-points) to 59 min (4 k-points) on 32 vCPUs (Intel Xeon), summing to 3.6 h.", "HSE06 single point (72 atoms, 2 k-points, cell with vacuum): 2.4 h on 16 vCPUs (Intel Xeon).", "Together these used 180 vCPU-hours.", "These runs were for 6 cuts of its faces together."]}}